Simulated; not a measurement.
{"material": "amorphous Tm₀.₆Al₀.₄O₀.₉₁N₀.₃₉ on InGaAs₂", "family": "amorphous insulators on silicon, germanium and other cubic channels", "design": {"channel": "InGaAs2", "host": "Tm", "guest": "Al", "share": 0.4, "nitrogen": 0.3}, "what": "one periodic stack of amorphous Tm₀.₆Al₀.₄O₀.₉₁N₀.₃₉ and InGaAs₂(001), with two interfaces", "formula": "Al27Ga24In24Tm40As40N29O69", "method": "A stack is periodic, with two abrupt interfaces on InGaAs₂(001), and has no native oxide, interlayer, hydrogen or fixed charge. Both of the channel's faces end in Ga and In. The insulator has just enough extra anions to take the electrons of the faces' cut bonds. The channel is an unstrained, ordered cell of eight atoms, and not a random alloy. The insulator was melted and quenched between the faces by the learned potential PET-MAD, with every mass set to 25 u, under restraints that keep the channel whole, its back bonds free of anions, the anions apart and the film unpolarised. Then r²SCAN relaxed it for up to about eight steps at one k-point, with the channel's inner planes held, and lined up the two sides by the potentials at their atoms. The insulator's edges are medians over 6 cells of the glass alone, which PET-MAD quenched and r²SCAN relaxed. They are from PBE0 with 1/ε∞ of exact exchange, in one snapshot of PET-MAD's zero-point and 300 K vibrations. The channel's edges are HSE06's at r²SCAN's lattice, with the valence edge raised as spin–orbit coupling raises r²SCAN's. The code is our DFT code, but for the channel's lattice and spin–orbit shift and the glass's ε∞, which are VASP's.", "check_against_measurements": {"summary": "This method failed its check, against internal photoemission from one group on 12 channels and photoemission from seven groups on silicon. Between channels, a change in the insulator's conduction edge over the channel's valence edge was 0.68 eV off (root mean square), where 0.5 was allowed and predicting no change gives 0.70. A change of insulator was 0.69 eV off for electrons, against 0.64, and 0.87 for holes, against 0.92. Without silica, both were about twice as far off as predicting no change. Against internal photoemission, the conduction edges of insulators other than silica lay 0.5 eV too low on silicon, on average, and 0.5 eV too high on germanium. Barriers for holes were 0.7 eV too high on average, and Al₂O₃'s and HfO₂'s on silicon 0.9 to 2.3 eV too high. Nine of the alloy channels weren't compared, SiGe among them. The channel's gap, which the barrier for electrons subtracts, is unchecked, as are the density, the permittivity and the bonds.", "properties": {}}, "known_limit": "Where our DFT code holds a lanthanide's 4f shell in the core, it uses pslibrary's PAW files with an added f projector. That projector was set by agreement with VASP, so a repeat in VASP isn't wholly independent.", "caveats": ["The potential feels no long-range field, and it sets where the ions near the interface end up, and so the interface's dipole. Melting eight pairs again in r²SCAN moved their mean barriers by up to 0.7 eV, and the standard errors leave that out.", "A stack has a gap if r²SCAN gives it over 0.3 eV at its one k-point. The others are averaged in, and the mean is unsound if they are the majority.", "The learned potential treated Tm as Lu. DFT has Tm with its 4f shell in the core, so the edges leave out any 4f levels.", "By our own rule, a cell is partly crystallised if its cations' strongest Bragg peak is over half a perfect crystal's. Glassy ones have 0.15 to 0.4 of it, and some lie between.", "The hybrid's gaps of these glasses can miss those of real films by about 2 eV either way. Silica's is 9.9 eV against a measured 8.9 (Afanas'ev and Stesmans, 2000)."], "this_stack": {"electron_barrier_ev": 1.876, "hole_barrier_ev": 1.785, "r2scan_gap_at_one_k_point_ev": 1.427}, "mean_of_all_stacks": {"electron_barrier_ev": 2.211, "hole_barrier_ev": 1.447, "percent_with_a_gap": 80.0}, "partly_crystallised": false, "strongest_bragg_peak_of_the_cations": 0.138, "mean_atom_of_the_channel_faces": {"bonds_to_insulator_anions": 2.062, "bonds_to_insulator_cations": 0.5, "bonds_along_the_face": 0.0, "share_with_under_four_bonds": 0.125}, "largest_force_left_ev_angstrom": 0.067, "quench_ps": 13.8, "structure_from_learned_potential": {"lattice_angstrom": [[11.782, 0.0, 0.0], [0.0, 11.782, 0.0], [0.0, 0.0, 32.893]], "sites_fractional": [["Ga", 0.0444, 0.0426, 0.4418], ["In", 0.2572, 0.2109, 0.4428], ["Ga", 0.0287, 0.5047, 0.451], ["In", 0.2154, 0.7371, 0.4459], ["Ga", 0.5098, 0.0149, 0.439], ["In", 0.6912, 0.2255, 0.4657], ["Ga", 0.4935, 0.5199, 0.4411], ["In", 0.712, 0.7369, 0.4435], ["As", 0.1248, 0.3673, 0.4062], ["As", 0.3948, 0.1269, 0.3922], ["As", 0.105, 0.8775, 0.4009], ["As", 0.3727, 0.6398, 0.4002], ["As", 0.6154, 0.3734, 0.4075], ["As", 0.8813, 0.1439, 0.4121], ["As", 0.6093, 0.8742, 0.3969], ["As", 0.8856, 0.6242, 0.4093], ["Ga", 0.9974, 0.2505, 0.3603], ["In", 0.2479, 0.9959, 0.356], ["Ga", 0.9922, 0.7483, 0.3581], ["In", 0.2484, 0.4971, 0.3582], ["Ga", 0.509, 0.2609, 0.3557], ["In", 0.7609, 0.0087, 0.3609], ["Ga", 0.4967, 0.7497, 0.3547], ["In", 0.7513, 0.4985, 0.3608], ["As", 0.1151, 0.125, 0.3134], ["As", 0.385, 0.375, 0.3134], ["As", 0.1151, 0.625, 0.3134], ["As", 0.385, 0.875, 0.3134], ["As", 0.6151, 0.125, 0.3134], ["As", 0.885, 0.375, 0.3134], ["As", 0.6151, 0.625, 0.3134], ["As", 0.885, 0.875, 0.3134], ["Ga", 0.0, 0.0, 0.2686], ["In", 0.25, 0.25, 0.2686], ["Ga", 0.0, 0.5, 0.2686], ["In", 0.25, 0.75, 0.2686], ["Ga", 0.5, 0.0, 0.2686], ["In", 0.75, 0.25, 0.2686], ["Ga", 0.5, 0.5, 0.2686], ["In", 0.75, 0.75, 0.2686], ["As", 0.1151, 0.375, 0.2239], ["As", 0.385, 0.125, 0.2239], ["As", 0.1151, 0.875, 0.2239], ["As", 0.385, 0.625, 0.2239], ["As", 0.6151, 0.375, 0.2239], ["As", 0.885, 0.125, 0.2239], ["As", 0.6151, 0.875, 0.2239], ["As", 0.885, 0.625, 0.2239], ["Ga", 0.0, 0.25, 0.1791], ["In", 0.25, 0.0, 0.1791], ["Ga", 0.0, 0.75, 0.1791], ["In", 0.25, 0.5, 0.1791], ["Ga", 0.5, 0.25, 0.1791], ["In", 0.75, 0.0, 0.1791], ["Ga", 0.5, 0.75, 0.1791], ["In", 0.75, 0.5, 0.1791], ["As", 0.1151, 0.125, 0.1343], ["As", 0.385, 0.375, 0.1343], ["As", 0.1151, 0.625, 0.1343], ["As", 0.385, 0.875, 0.1343], ["As", 0.6151, 0.125, 0.1343], ["As", 0.885, 0.375, 0.1343], ["As", 0.6151, 0.625, 0.1343], ["As", 0.885, 0.875, 0.1343], ["Ga", 0.996, 0.9983, 0.0868], ["In", 0.2451, 0.2543, 0.0895], ["Ga", 0.0033, 0.5066, 0.088], ["In", 0.2384, 0.7582, 0.0849], ["Ga", 0.4866, 0.0091, 0.0893], ["In", 0.7413, 0.2571, 0.09], ["Ga", 0.494, 0.5081, 0.0911], ["In", 0.7461, 0.754, 0.0894], ["As", 0.1096, 0.3722, 0.0423], ["As", 0.3624, 0.1283, 0.04], ["As", 0.1004, 0.8882, 0.0325], ["As", 0.3658, 0.6068, 0.0441], ["As", 0.6136, 0.3939, 0.0461], ["As", 0.8596, 0.1155, 0.0457], ["As", 0.6034, 0.8816, 0.0457], ["As", 0.8936, 0.6485, 0.043], ["Ga", 0.9674, 0.2465, 0.0043], ["In", 0.1904, 0.0545, 0.9842], ["Ga", 0.9611, 0.7785, 0.9825], ["In", 0.254, 0.4564, 0.9865], ["Ga", 0.4885, 0.2663, 0.0071], ["In", 0.6971, 0.03, 0.9962], ["Ga", 0.4746, 0.7534, 0.0113], ["In", 0.795, 0.4844, 0.0087], ["N", 0.0883, 0.5507, 0.7247], ["Tm", 0.6845, 0.9024, 0.6694], ["N", 0.6129, 0.0747, 0.4749], ["O", 0.2115, 0.3901, 0.5502], ["Al", 0.5983, 0.6791, 0.5198], ["Al", 0.5412, 0.0429, 0.8524], ["O", 0.0762, 0.9321, 0.9177], ["O", 0.6982, 0.0901, 0.6498], ["Al", 0.7764, 0.3846, 0.9337], ["O", 0.3954, 0.1843, 0.5772], ["N", 0.2267, 0.8243, 0.5016], ["O", 0.308, 0.0055, 0.9375], ["N", 0.8141, 0.5683, 0.7238], ["O", 0.4545, 0.7701, 0.9582], ["Tm", 0.5338, 0.1601, 0.6181], ["O", 0.9764, 0.0729, 0.621], ["N", 0.8808, 0.8491, 0.8647], ["Tm", 0.4128, 0.0935, 0.6973], ["N", 0.5114, 0.1481, 0.8921], ["O", 0.6531, 0.2934, 0.6018], ["O", 0.6346, 0.3339, 0.9247], ["O", 0.9088, 0.7701, 0.5338], ["Tm", 0.7302, 0.4024, 0.6494], ["Al", 0.4493, 0.0205, 0.9219], ["Tm", 0.2028, 0.2508, 0.7569], ["Tm", 0.7878, 0.7422, 0.746], ["Tm", 0.8757, 0.5877, 0.5271], ["O", 0.7719, 0.2763, 0.5222], ["Al", 0.0736, 0.1313, 0.8398], ["O", 0.6141, 0.8155, 0.7225], ["O", 0.6507, 0.7376, 0.8956], ["Al", 0.6881, 0.1602, 0.7002], ["O", 0.5756, 0.969, 0.9441], ["Tm", 0.0191, 0.3159, 0.9218], ["Tm", 0.9394, 0.0441, 0.9279], ["O", 0.4336, 0.94, 0.8726], ["Tm", 0.4674, 0.261, 0.8303], ["O", 0.847, 0.3688, 0.7772], ["O", 0.8138, 0.1135, 0.7257], ["O", 0.2949, 0.2909, 0.8141], ["N", 0.8515, 0.8672, 0.6937], ["O", 0.5943, 0.6107, 0.4703], ["N", 0.1153, 0.7428, 0.6633], ["Tm", 0.9346, 0.2352, 0.7492], ["Tm", 0.7841, 0.1542, 0.5964], ["Tm", 0.3188, 0.3416, 0.6038], ["O", 0.0261, 0.599, 0.5729], ["O", 0.3886, 0.0009, 0.4765], ["O", 0.3283, 0.7597, 0.7115], ["O", 0.8616, 0.0247, 0.5551], ["N", 0.0037, 0.6997, 0.9362], ["O", 0.9383, 0.0775, 0.8574], ["O", 0.7439, 0.5302, 0.9452], ["Al", 0.9972, 0.0716, 0.5671], ["O", 0.182, 0.0186, 0.841], ["Tm", 0.1567, 0.7248, 0.7369], ["Al", 0.8299, 0.9778, 0.8371], ["O", 0.6136, 0.538, 0.625], ["O", 0.1845, 0.2138, 0.6066], ["O", 0.8758, 0.4297, 0.5668], ["Tm", 0.3242, 0.9947, 0.7968], ["Al", 0.5422, 0.4903, 0.8384], ["N", 0.4713, 0.7187, 0.5476], ["Tm", 0.9524, 0.5317, 0.7735], ["N", 0.4868, 0.087, 0.8029], ["N", 0.6034, 0.3819, 0.8062], ["O", 0.8419, 0.5764, 0.629], ["O", 0.1037, 0.2656, 0.8647], ["Tm", 0.4528, 0.5994, 0.6023], ["Al", 0.4935, 0.4026, 0.9241], ["O", 0.4102, 0.3563, 0.966], ["N", 0.2687, 0.4034, 0.7244], ["Al", 0.4239, 0.354, 0.5135], ["O", 0.9382, 0.434, 0.491], ["O", 0.4619, 0.6078, 0.8199], ["N", 0.3318, 0.5001, 0.638], ["N", 0.875, 0.3506, 0.9747], ["Al", 0.6277, 0.1785, 0.9277], ["Al", 0.956, 0.4985, 0.6045], ["O", 0.6042, 0.0392, 0.5724], ["N", 0.1566, 0.0893, 0.4782], ["N", 0.973, 0.7249, 0.7686], ["Tm", 0.6502, 0.4026, 0.5515], ["O", 0.5068, 0.5562, 0.9298], ["Tm", 0.2751, 0.0446, 0.6064], ["Al", 0.1747, 0.9964, 0.722], ["Tm", 0.0204, 0.9173, 0.658], ["Tm", 0.4857, 0.0954, 0.5229], ["Tm", 0.0318, 0.2462, 0.6433], ["O", 0.6751, 0.7418, 0.7995], ["O", 0.4435, 0.4364, 0.5601], ["Tm", 0.1436, 0.6018, 0.9093], ["N", 0.2166, 0.963, 0.667], ["O", 0.2596, 0.6246, 0.7836], ["O", 0.8663, 0.9529, 0.7839], ["Al", 0.2738, 0.8132, 0.6646], ["O", 0.3871, 0.4652, 0.4797], ["O", 0.2769, 0.6028, 0.9512], ["N", 0.0637, 0.2808, 0.7065], ["Tm", 0.1803, 0.6029, 0.6224], ["Al", 0.8869, 0.9807, 0.731], ["Tm", 0.6002, 0.9555, 0.7748], ["O", 0.4494, 0.0071, 0.6402], ["O", 0.8615, 0.2856, 0.6326], ["Tm", 0.1784, 0.214, 0.5373], ["Tm", 0.7832, 0.6936, 0.8467], ["O", 0.4128, 0.2475, 0.6605], ["O", 0.1308, 0.4391, 0.9363], ["O", 0.3725, 0.765, 0.6269], ["Al", 0.3126, 0.6149, 0.8359], ["O", 0.6649, 0.539, 0.8657], ["O", 0.4565, 0.4078, 0.8725], ["Tm", 0.7792, 0.4007, 0.8368], ["N", 0.1159, 0.6094, 0.4829], ["Al", 0.0016, 0.8097, 0.898], ["O", 0.5846, 0.0562, 0.7174], ["Al", 0.1258, 0.4227, 0.6946], ["Tm", 0.2387, 0.8972, 0.8888], ["Tm", 0.7148, 0.9031, 0.9127], ["Tm", 0.2569, 0.5335, 0.5189], ["O", 0.1097, 0.7715, 0.8608], ["N", 0.2826, 0.0903, 0.7423], ["N", 0.6739, 0.966, 0.8444], ["O", 0.0567, 0.1684, 0.7884], ["Tm", 0.5011, 0.8785, 0.5937], ["O", 0.9951, 0.2187, 0.5474], ["Tm", 0.6723, 0.4412, 0.7461], ["Al", 0.7131, 0.6427, 0.6054], ["O", 0.8761, 0.55, 0.8315], ["Al", 0.3945, 0.6643, 0.9288], ["O", 0.1134, 0.4165, 0.7931], ["O", 0.3347, 0.2383, 0.5009], ["O", 0.8561, 0.3462, 0.8909], ["Al", 0.2607, 0.9749, 0.5042], ["N", 0.6534, 0.3116, 0.6988], ["O", 0.852, 0.8988, 0.9593], ["O", 0.5569, 0.2951, 0.5107], ["Al", 0.203, 0.4996, 0.7608], ["O", 0.758, 0.0973, 0.9281], ["O", 0.2238, 0.5071, 0.8565], ["N", 0.0497, 0.1635, 0.9611], ["O", 0.523, 0.5394, 0.7263], ["N", 0.6814, 0.7996, 0.6104], ["Al", 0.908, 0.3297, 0.5281], ["N", 0.3569, 0.9462, 0.5556], ["O", 0.2438, 0.6706, 0.563], ["O", 0.6784, 0.7995, 0.5023], ["Al", 0.3351, 0.7902, 0.5416], ["Tm", 0.4215, 0.4232, 0.6909], ["O", 0.1371, 0.0279, 0.5581], ["N", 0.3414, 0.7177, 0.8784], ["Tm", 0.4738, 0.7057, 0.7455], ["Tm", 0.7675, 0.8724, 0.5511], ["O", 0.4517, 0.8503, 0.79], ["N", 0.0595, 0.463, 0.6435], ["Al", 0.6439, 0.5974, 0.9155], ["N", 0.7037, 0.5929, 0.5496], ["Tm", 0.954, 0.6217, 0.6833], ["Tm", 0.5068, 0.7782, 0.8485], ["O", 0.5917, 0.1729, 0.9802], ["Tm", 0.029, 0.8537, 0.8088], ["Al", 0.1865, 0.3704, 0.8383], ["O", 0.0257, 0.0143, 0.7143], ["Tm", 0.085, 0.7394, 0.5329], ["O", 0.1689, 0.8935, 0.7641]]}, "structure_after_r2scan": {"lattice_angstrom": [[11.782, 0.0, 0.0], [0.0, 11.782, 0.0], [0.0, 0.0, 32.893]], "sites_fractional": [["Ga", 0.0537, 0.0402, 0.4425], ["In", 0.2743, 0.2003, 0.4454], ["Ga", 0.0353, 0.4903, 0.4514], ["In", 0.2177, 0.7248, 0.4469], ["Ga", 0.513, 0.0136, 0.4406], ["In", 0.7047, 0.2188, 0.4666], ["Ga", 0.5056, 0.5128, 0.4408], ["In", 0.7205, 0.7314, 0.4432], ["As", 0.1357, 0.3588, 0.4071], ["As", 0.4016, 0.1217, 0.3913], ["As", 0.1073, 0.8703, 0.4025], ["As", 0.38, 0.6354, 0.4015], ["As", 0.622, 0.3662, 0.4062], ["As", 0.8883, 0.1415, 0.4126], ["As", 0.6124, 0.8713, 0.3986], ["As", 0.8915, 0.6171, 0.4096], ["Ga", 0.0006, 0.2512, 0.3606], ["In", 0.2469, 0.9941, 0.357], ["Ga", 0.9924, 0.746, 0.3584], ["In", 0.2512, 0.4981, 0.359], ["Ga", 0.5108, 0.262, 0.3553], ["In", 0.7606, 0.0077, 0.3617], ["Ga", 0.4982, 0.7505, 0.3554], ["In", 0.7516, 0.4978, 0.3608], ["As", 0.1151, 0.125, 0.3134], ["As", 0.385, 0.375, 0.3134], ["As", 0.1151, 0.625, 0.3134], ["As", 0.385, 0.875, 0.3134], ["As", 0.6151, 0.125, 0.3134], ["As", 0.885, 0.375, 0.3134], ["As", 0.6151, 0.625, 0.3134], ["As", 0.885, 0.875, 0.3134], ["Ga", 0.0, 0.0, 0.2686], ["In", 0.25, 0.25, 0.2686], ["Ga", 0.0, 0.5, 0.2686], ["In", 0.25, 0.75, 0.2686], ["Ga", 0.5, 0.0, 0.2686], ["In", 0.75, 0.25, 0.2686], ["Ga", 0.5, 0.5, 0.2686], ["In", 0.75, 0.75, 0.2686], ["As", 0.1151, 0.375, 0.2239], ["As", 0.385, 0.125, 0.2239], ["As", 0.1151, 0.875, 0.2239], ["As", 0.385, 0.625, 0.2239], ["As", 0.6151, 0.375, 0.2239], ["As", 0.885, 0.125, 0.2239], ["As", 0.6151, 0.875, 0.2239], ["As", 0.885, 0.625, 0.2239], ["Ga", 0.0, 0.25, 0.1791], ["In", 0.25, 0.0, 0.1791], ["Ga", 0.0, 0.75, 0.1791], ["In", 0.25, 0.5, 0.1791], ["Ga", 0.5, 0.25, 0.1791], ["In", 0.75, 0.0, 0.1791], ["Ga", 0.5, 0.75, 0.1791], ["In", 0.75, 0.5, 0.1791], ["As", 0.1151, 0.125, 0.1343], ["As", 0.385, 0.375, 0.1343], ["As", 0.1151, 0.625, 0.1343], ["As", 0.385, 0.875, 0.1343], ["As", 0.6151, 0.125, 0.1343], ["As", 0.885, 0.375, 0.1343], ["As", 0.6151, 0.625, 0.1343], ["As", 0.885, 0.875, 0.1343], ["Ga", 0.0015, 0.9942, 0.0874], ["In", 0.2491, 0.2505, 0.09], ["Ga", 0.0072, 0.5027, 0.0887], ["In", 0.2425, 0.7548, 0.0855], ["Ga", 0.4907, 0.0057, 0.0894], ["In", 0.7454, 0.2528, 0.0899], ["Ga", 0.4987, 0.5035, 0.0912], ["In", 0.7495, 0.7503, 0.0897], ["As", 0.1167, 0.3708, 0.0436], ["As", 0.3696, 0.1238, 0.0412], ["As", 0.1109, 0.8836, 0.0348], ["As", 0.3692, 0.6022, 0.0453], ["As", 0.6205, 0.3908, 0.0458], ["As", 0.8668, 0.1097, 0.0474], ["As", 0.6083, 0.8776, 0.0466], ["As", 0.9011, 0.6452, 0.0449], ["Ga", 0.9813, 0.2382, 0.0075], ["In", 0.2069, 0.0461, 0.9855], ["Ga", 0.9754, 0.7689, 0.9858], ["In", 0.2675, 0.4485, 0.9879], ["Ga", 0.4989, 0.2578, 0.0078], ["In", 0.71, 0.0202, 0.997], ["Ga", 0.4792, 0.7488, 0.0126], ["In", 0.8082, 0.4768, 0.0107], ["N", 0.1112, 0.5304, 0.727], ["Tm", 0.7109, 0.8812, 0.6717], ["N", 0.6157, 0.0746, 0.4766], ["O", 0.2261, 0.3773, 0.5529], ["Al", 0.6176, 0.6652, 0.5196], ["Al", 0.5664, 0.0285, 0.8547], ["O", 0.0976, 0.9217, 0.9227], ["O", 0.7238, 0.0671, 0.6499], ["Al", 0.7933, 0.3729, 0.9366], ["O", 0.4222, 0.1589, 0.5799], ["N", 0.2448, 0.8082, 0.5023], ["O", 0.3287, 0.9977, 0.9401], ["N", 0.8393, 0.5493, 0.7273], ["O", 0.4629, 0.7629, 0.9595], ["Tm", 0.5585, 0.1368, 0.6226], ["O", 0.0328, 0.0399, 0.6228], ["N", 0.9021, 0.8368, 0.8701], ["Tm", 0.4292, 0.0634, 0.6991], ["N", 0.5336, 0.1346, 0.8938], ["O", 0.6684, 0.2728, 0.6025], ["O", 0.6501, 0.3245, 0.9287], ["O", 0.9267, 0.7517, 0.5345], ["Tm", 0.7586, 0.3736, 0.6483], ["Al", 0.4704, 0.0089, 0.9238], ["Tm", 0.2227, 0.2299, 0.7595], ["Tm", 0.8123, 0.7222, 0.7493], ["Tm", 0.901, 0.5698, 0.5269], ["O", 0.7899, 0.2463, 0.5284], ["Al", 0.0943, 0.1157, 0.8429], ["O", 0.6398, 0.7953, 0.7251], ["O", 0.672, 0.723, 0.8981], ["Al", 0.7141, 0.1345, 0.7001], ["O", 0.594, 0.9522, 0.9462], ["Tm", 0.0373, 0.3042, 0.9243], ["Tm", 0.9567, 0.0331, 0.9318], ["O", 0.4538, 0.927, 0.8743], ["Tm", 0.4894, 0.2446, 0.8319], ["O", 0.868, 0.3497, 0.7798], ["O", 0.835, 0.0865, 0.7282], ["O", 0.3152, 0.2707, 0.8172], ["N", 0.8795, 0.8447, 0.697], ["O", 0.6071, 0.604, 0.4693], ["N", 0.1451, 0.7235, 0.6658], ["Tm", 0.953, 0.2143, 0.751], ["Tm", 0.795, 0.1355, 0.5889], ["Tm", 0.346, 0.3209, 0.6029], ["O", 0.0479, 0.5825, 0.5742], ["O", 0.3916, 0.9948, 0.4782], ["O", 0.3552, 0.7361, 0.7148], ["O", 0.8912, 0.9974, 0.5594], ["N", 0.0253, 0.6894, 0.941], ["O", 0.959, 0.0645, 0.8616], ["O", 0.7634, 0.5197, 0.9473], ["Al", 0.0262, 0.0485, 0.5692], ["O", 0.2017, 0.0025, 0.8449], ["Tm", 0.1816, 0.7034, 0.7398], ["Al", 0.8538, 0.9623, 0.8406], ["O", 0.6397, 0.5093, 0.6214], ["O", 0.2096, 0.1944, 0.6057], ["O", 0.8949, 0.4132, 0.5682], ["Tm", 0.3507, 0.9756, 0.8018], ["Al", 0.5649, 0.4749, 0.8395], ["N", 0.4919, 0.7008, 0.5487], ["Tm", 0.9766, 0.511, 0.7768], ["N", 0.5139, 0.0704, 0.8049], ["N", 0.6262, 0.3653, 0.808], ["O", 0.8636, 0.5567, 0.6303], ["O", 0.125, 0.2498, 0.8681], ["Tm", 0.4757, 0.5781, 0.6025], ["Al", 0.5093, 0.3928, 0.926], ["O", 0.4219, 0.3471, 0.9669], ["N", 0.2894, 0.3815, 0.7261], ["Al", 0.4518, 0.35, 0.5105], ["O", 0.9521, 0.4094, 0.492], ["O", 0.4859, 0.5925, 0.8209], ["N", 0.3567, 0.4767, 0.6389], ["N", 0.8894, 0.3424, 0.9783], ["Al", 0.6448, 0.1696, 0.9304], ["Al", 0.9786, 0.4816, 0.6054], ["O", 0.6316, 0.016, 0.5735], ["N", 0.1668, 0.0837, 0.4787], ["N", 0.997, 0.7056, 0.7738], ["Tm", 0.6707, 0.3956, 0.5546], ["O", 0.5255, 0.5456, 0.9321], ["Tm", 0.2973, 0.0254, 0.6084], ["Al", 0.2019, 0.9738, 0.7275], ["Tm", 0.0516, 0.8958, 0.6631], ["Tm", 0.496, 0.0649, 0.5274], ["Tm", 0.0548, 0.2242, 0.6433], ["O", 0.6981, 0.7237, 0.8031], ["O", 0.4659, 0.4165, 0.5602], ["Tm", 0.1623, 0.5916, 0.9101], ["N", 0.2513, 0.9434, 0.6733], ["O", 0.2821, 0.6023, 0.786], ["O", 0.893, 0.9353, 0.7879], ["Al", 0.3015, 0.7911, 0.6683], ["O", 0.3973, 0.4595, 0.4794], ["O", 0.2947, 0.5927, 0.9523], ["N", 0.0821, 0.2605, 0.7077], ["Tm", 0.2049, 0.5825, 0.6236], ["Al", 0.9131, 0.9581, 0.7345], ["Tm", 0.627, 0.9399, 0.7767], ["O", 0.4701, 0.9829, 0.6408], ["O", 0.883, 0.2509, 0.6301], ["Tm", 0.1963, 0.2035, 0.5378], ["Tm", 0.8093, 0.6764, 0.8498], ["O", 0.4342, 0.2219, 0.6634], ["O", 0.1467, 0.4295, 0.9388], ["O", 0.3961, 0.7404, 0.6299], ["Al", 0.3367, 0.5953, 0.8378], ["O", 0.6859, 0.5234, 0.868], ["O", 0.4776, 0.3951, 0.8741], ["Tm", 0.7998, 0.3818, 0.8393], ["N", 0.1167, 0.597, 0.4845], ["Al", 0.0231, 0.7996, 0.9028], ["O", 0.6071, 0.0337, 0.7173], ["Al", 0.1454, 0.402, 0.6964], ["Tm", 0.2603, 0.8837, 0.8928], ["Tm", 0.7364, 0.8875, 0.9153], ["Tm", 0.2638, 0.5178, 0.5185], ["O", 0.1305, 0.7574, 0.8665], ["N", 0.3067, 0.0707, 0.7473], ["N", 0.6982, 0.9511, 0.848], ["O", 0.0754, 0.152, 0.7917], ["Tm", 0.521, 0.8535, 0.5964], ["O", 0.0136, 0.1981, 0.5513], ["Tm", 0.6982, 0.4196, 0.7469], ["Al", 0.7365, 0.6216, 0.6056], ["O", 0.9, 0.5297, 0.8356], ["Al", 0.4126, 0.6524, 0.9298], ["O", 0.1361, 0.3971, 0.7955], ["O", 0.361, 0.2317, 0.5033], ["O", 0.8717, 0.3278, 0.8946], ["Al", 0.2667, 0.961, 0.5072], ["N", 0.6863, 0.2874, 0.6998], ["O", 0.8696, 0.8875, 0.9639], ["O", 0.5937, 0.3287, 0.5021], ["Al", 0.2257, 0.4782, 0.7625], ["O", 0.7744, 0.0874, 0.9336], ["O", 0.2469, 0.4887, 0.8593], ["N", 0.0665, 0.1543, 0.9653], ["O", 0.5473, 0.5167, 0.7273], ["N", 0.7021, 0.7761, 0.6126], ["Al", 0.9244, 0.3078, 0.5307], ["N", 0.3775, 0.9247, 0.5574], ["O", 0.2647, 0.6536, 0.5634], ["O", 0.6941, 0.7896, 0.5028], ["Al", 0.3565, 0.7724, 0.5407], ["Tm", 0.4428, 0.3996, 0.6926], ["O", 0.1648, 0.0088, 0.5539], ["N", 0.3633, 0.702, 0.879], ["Tm", 0.5012, 0.684, 0.7486], ["Tm", 0.7849, 0.8515, 0.5533], ["O", 0.4786, 0.8345, 0.7918], ["N", 0.0783, 0.4431, 0.6452], ["Al", 0.6627, 0.5835, 0.9171], ["N", 0.7271, 0.5821, 0.549], ["Tm", 0.9754, 0.6013, 0.685], ["Tm", 0.5318, 0.7637, 0.8499], ["O", 0.5993, 0.1602, 0.982], ["Tm", 0.0546, 0.8373, 0.8123], ["Al", 0.2083, 0.3526, 0.8408], ["O", 0.0533, 0.9913, 0.7197], ["Tm", 0.1026, 0.7285, 0.5361], ["O", 0.1982, 0.8709, 0.7691]]}, "definitions": "The barrier for holes is the channel's valence edge less the insulator's, and that for electrons is the insulator's conduction edge less the channel's. By our own rule, the glass's valence edge passes over one filled level for every 20 anions, which in oxides usually puts it 0.2 to 0.7 eV under the highest, and with nitrogen can put it further. Its conduction edge passes over up to as many empty levels that are spread over fewer than ten atoms.", "run_times": ["r²SCAN and HSE06 on the channel's crystal in our DFT code (8 atoms): 279 s on 16 vCPUs (AMD EPYC).", "melt, quench and vibrations of the glass with PET-MAD, 6 runs (115 atoms): 2,224 to 2,923 s each on 4 vCPUs (AMD EPYC).", "r²SCAN relaxation of the glass in our DFT code, 6 runs (115 atoms): 216 to 487 s each on 16 vCPUs (AMD EPYC, Intel Xeon).", "levels of the glass in our DFT code, once with HSE06 and twice with dielectric-dependent PBE0, 6 runs (115 atoms): 228 to 716 s each on 16 vCPUs (AMD EPYC, Intel Xeon).", "melt and quench of the insulator on the channel with PET-MAD, 10 runs (253 atoms): 546 to 1,630 s each on 16 vCPUs (AMD EPYC, Intel Xeon).", "r²SCAN relaxation of the stack in our DFT code, 10 runs (253 atoms): 312 to 1,015 s each on 16 vCPUs (Intel Xeon)."]}